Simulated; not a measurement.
{"formula": "La2NiGa10", "space_group": "I4/mmm", "property": "barrier to an atom's migration", "of": {"atom": "Ga", "mechanism": "vacancy", "path": "the easiest that leads in all three directions"}, "method": {"name": "r²SCAN in a supercell, on paths from nudged elastic bands in the learned potential PET-MAD", "program": "The DFT code, with UPET 0.3.1 and ASE 3.30 for the paths", "known_error": "For vacancies in eight pure metals in our tests, plain r²SCAN missed measured barriers by 0.12 eV on average."}, "notes": ["The barrier is the least energy, above the lowest form of one isolated vacancy, at which the hops that were found join into one network in three directions. The energy to make the vacancy, its binding to other defects, and zero-point motion are left out.", "The supercell has 117 atoms and repeats every 13.0 Å, with the crystal's lattice held. The vacancy is neutral, since the crystal is a metal.", "The potential's own figures and the size corrections come from structures that the learned potential PET-MAD relaxed and DFT didn't. The potential was trained on r²SCAN.", "Each energy has its own size correction, for the strain between the defect and its periodic copies, which the potential finds in a cell of 234 atoms.", "An element's sites are numbered in the order in which the structure lists them.", "The search follows a limited number of forms and hops, and can miss a lower path.", "Fixed settings of the search for hops, unless a run says otherwise: BFGS relaxes the defect's forms to 0.015 eV/Å or for 150 steps, whichever comes first. Each hop is first relaxed halfway along, in up to 5 of the roomiest ways past the atoms in between. Only hops that may bear on a barrier, and a few more, get a band, by one of those ways. Another way gets one only if its middle lies below that band's top, so a lower way can be missed. A band starts with 5 to 9 images between its ends, and has springs of 1 eV/Å² and the improved tangent. FIRE moves it to 0.3 eV/Å or for 25 steps, and then, with its top image climbing and looser limits for the others, to 0.04 eV/Å or for 80 steps. A band that passes a resting place is split there. A top image that hasn't settled is then moved on its own, by BFGS. A hop is given up if its ends relax to other places, if over 0.12 eV/Å is left on its top image, or if an atom jumps over 2.2 Å between images. In a larger cell BFGS relaxes each form and saddle to 0.01 eV/Å or for 110 steps, with a saddle kept from moving along its unstable mode, or along its band if none is found. It counts as lost there if its fastest atom's distance to one of its 4 nearest neighbours changes by over 0.3 Å. Any band still running 120 minutes into the search is stopped, and so is any relaxation at 180 minutes.", "Fixed settings of the denser bands in PET-MAD: up to 12 hops that still have no saddle, and may decide the easiest path or the barrier that was asked for, get such bands from two starts, and keep the lower. Those have 7 to 35 images between their ends, whatever number the run has set, and springs of 5 eV/Å². FIRE moves them whole for up to 250 steps, and only then do their top images climb, by BFGS. They are given up 220 minutes into the search, and in this potential the search's other two limits on time are 180 minutes longer than usual.", "Fixed settings of DFT's correction of a hop: it takes up to 10 quasi-Newton steps, which start from the potential's force constants and move no atom over 0.2 Å. They end once the next is predicted to change the energy by under 0.02 eV, or 0.06 after the last that is allowed, and that change is added. A saddle whose first forces reach 0.15 eV/Å (rms) is also tested by a step off it, if any step is left."], "values": {"barrier_in_all_three_directions_eV": 0.99, "hops_calculated_in_DFT": [{"between": "Ga4 and Ga4", "length_Å": 2.52, "direction": "along c", "saddle_above_the_lowest_form_eV": 0.88}, {"between": "Ga3 and Ga4", "length_Å": 2.6, "direction": "in the ac plane", "saddle_above_the_lowest_form_eV": 0.99}], "energy_above_the_lowest_form_eV": {"Ga1": 0.0, "Ga2": 0.1}, "neighbours_of_the_moving_atom": {"at_the_limiting_saddle": "3 Ga at 2.53 to 2.79 Å, 1 more Ga at 3.02 Å and 2 La at 3.06 Å", "nearest_other_atom_there": "Ga at 3.14 Å", "nearest_Ga_there_had_they_not_moved": "2.53 to 3.10 Å", "nearest_Ga_when_it_is_on_its_lattice_site": "3 at 2.52 to 2.60 Å"}, "size_correction_in_the_barrier_eV": 0.0, "by_the_learned_potential_alone": {"barrier_in_all_three_directions_eV": 1.04, "energies_along_the_limiting_hop_without_size_correction_eV": [0.29, 0.35, 0.59, 0.9, 1.04, 0.88, 0.77], "limiting_hop_bows_by_Å": 0.0}}, "structure": {"cell": {"a": 4.342, "c": 26.095}, "sites": [["La", "4e", 0, 0, 0.1428], ["Ni", "2a", 0, 0, 0], ["Ga", "4d", 0, 0.5, 0.25], ["Ga", "4e", 0, 0, 0.3036], ["Ga", "4e", 0, 0, 0.397], ["Ga", "8g", 0, 0.5, 0.0484]], "relaxed_in": "r²SCAN", "starting_structure": "a calculated one from the Materials Project"}, "ground_state": {"method": "r²SCAN", "program": "dft", "energy_above_hull_meV_per_atom": 0, "magnetic_order": "none"}, "notes_on_the_results": {"notes": ["As the potential relaxes it, without DFT, the vacancy is lowest at Ga1. It is 0.15 eV higher at Ga2, 0.28 eV higher at Ga3 and 0.76 eV higher at Ga4.", "For the lowest vacancy and the other saddle, DFT's energy is that of a structure which the potential relaxed and DFT didn't, since DFT's forces on it were already small. The path also needs 2 other kinds of hop, with lower saddles, which this calculation left to the potential. Only hops between Ga's own sites were tried, though in an alloy a path through another element's may be lower.", "On the potential's vacancy and saddle, r²SCAN found forces of 0.05 eV/Å (rms). Relaxing the saddle in r²SCAN moved atoms by up to 0.06 Å. That took 1 step for the saddle.", "Of 6 candidate hops, the potential has a finished band for 5. With no correction for the cell's size, it has the limiting hop's top at 1.04 eV. The lowest hops that this calculation left to the potential are one from Ga1 to Ga2, of 2.58 Å in the bc plane, with its top at 0.27 eV; one from Ga2 to Ga3, of 2.44 Å along c, at 0.49 eV; one from Ga1 to Ga1, of 3.07 Å along ⟨110⟩, at 0.79 eV. Those with no finished band include one from Ga4 to Ga4, of 3.07 Å along ⟨110⟩, whose roughly relaxed middle lies at 1.50 eV.", "The easiest path, which crosses the crystal in the ab plane, takes 0.24 eV, by a calculation that rests partly on structures which only the potential relaxed.", "In the supercell the potential has 0.27 eV for the saddle that limits its own easiest path, and on the same structures, with no atom moved, a second potential, PET-OMat, has 0.01 eV."]}, "run_times": {"this_property": ["The learned potential PET-MAD, relaxations and nudged elastic bands for a vacancy's hops, then single points of the smaller cell in PET-OMat (116 atoms, at least 5 paths, minima and saddles relaxed again with 233 atoms): 6.1 min on 16 vCPUs (AMD EPYC).", "The learned potential PET-MAD, finite-difference Hessian to precondition DFT's steps, 4 runs (116 atoms): 2.2 to 2.5 min each on 4 vCPUs (AMD EPYC), summing to 9.5 min.", "r²SCAN single point, 6 runs (116 atoms, 32 k-points): 1.9 to 4.1 min each on 16 vCPUs (AMD EPYC), summing to 16 min.", "Together these used 6.5 vCPU-hours."]}}